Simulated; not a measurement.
{"reaction": "CoCp(CO)(OH2) → CoCp(OH2) + CO", "what": "Loss of CO from aqua(carbonyl)(cyclopentadienyl)cobalt as a neutral molecule, in the gas", "ligands": {"Cp": "cyclopentadienyl", "CO": "carbonyl", "OH2": "aqua"}, "about": "Each species is calculated as one uncharged molecule in vacuum, in its lowest form found, whatever its form in a real solid, liquid or vapour. Molecules are chosen to fill series, and some have never been made.", "series": ["Loss of CO from MCp(CO)(OH2) as a neutral molecule, in the gas", "Loss of CO from CoCp(CO)Z (Z neutral) as a neutral molecule, in the gas"], "method": {"program": "The DFT code, in Gaussian basis sets, with all electrons and scalar relativity (X2C).", "structures": "Shapes, conformers and spins were searched with the learned potential OrbMol-v2. The lowest few of each spin were then relaxed in PBE0-D3(BJ), which also gave the harmonic vibrations. That used x2c-TZVPPall on C and H, and the energies' basis on other atoms.", "energies": "Single points on those structures, each with a search for lower electronic states, in x2c-TZVPPall (quadruple zeta from K on) with added diffuse functions, and with no counterpoise correction. Open shells are unrestricted, and so is a singlet where that lowers it. Each species has the spin that is lowest in ωB97M-V, which is the main method. ωB97M(2) is a double hybrid. Its second-order term can fail badly for a partly filled d shell, above all in the first row.", "CCSD(T)": "On restricted Hartree–Fock orbitals, in x2c-TZVPPall, plus MP2's change on going to x2c-QZVPPall with added diffuse functions. Hf to Hg instead have cc-pwCVTZ-PP and cc-pwCVQZ-PP, with core potentials. The valence is correlated, with any shells just under it, and the rest is frozen. It isn't extrapolated to a complete basis.", "thermal_terms": "An ideal gas at 1 bar, of rigid rotors with PBE0-D3(BJ)'s unscaled harmonic vibrations. The entropy of modes under about 100 cm⁻¹ is damped by Grimme's formula. Only one conformer counts, so entropies and free energies of floppy molecules are rough. All the methods share these terms, and the spin–orbit shift.", "charges_and_bond_orders": "Intrinsic charges and spin populations come from the DFT code's own form of intrinsic atomic orbitals, and bond orders are Wiberg–Mayer indices in similar orbitals.", "spin_orbit_coupling": "Only degenerate radicals' first-order lowering is counted, from their PBE0 orbitals, or for a free atom from the DFT code's built-in PBE atom."}, "check_against_measurements": "On 25 measured binding enthalpies of neutral ligands (mostly CO on transition metals, and amines and ethers on group 13), ωB97M-V is off by a mean of 13 kJ/mol (12%), and misses the marks that were set beforehand. Its changes between like molecules are 52% off, and 23 of the 27 clear ones have the right sign. The other methods' mean errors are PBE0-D3(BJ) 14% (a miss), r²SCAN-D4 17% (a miss), ωB97M(2) 27% (a miss), CCSD(T) 9.9% on 18. CCSD(T)'s leaves out 2 cases with a free Cu atom or opposed spins, withheld by a rule made after this check showed that such values can be far off.", "check_of_the_search": "Of 139 random reactions that were searched again, with 2.5 times the effort and other random starts, 0 of 263 species and 2 of 32 saddles came out over 4 kJ/mol lower. The largest fall in a barrier was 41 kJ/mol (13%). The reaction enthalpies moved by a mean of 0.1 kJ/mol (0.04%). That leaves out 1 whose repeat hadn't ended.", "doubts": ["Some of these results are doubtful; see the notes after them."], "products_less_reactants": {"enthalpy_at_298_K_kJ_per_mol": {"ωB97M-V": 121.9, "PBE0-D3(BJ)": 151.8, "r²SCAN-D4": 188.7, "ωB97M(2)": 152.7, "CCSD(T)": 137.7}, "agreement": "The 5 values agree on its sign. They span 67 kJ/mol, or 55% of ωB97M-V's.", "its_parts_kJ_per_mol": {"ωB97M-V electronic energy": 128.2, "spin–orbit shift": 0.0, "PBE0-D3(BJ) zero-point energy": -8.4, "heating to 298 K": 2.1}, "PBE0-D3(BJ)_entropy_at_298_K_J_per_mol_K": 149, "ωB97M-V_Gibbs_energy_at_1_bar_kJ_per_mol": {"298 K": 78, "500 K": 48, "700 K": 18}, "D3(BJ)_dispersion's_part_of_PBE0's_value_kJ_per_mol": 8.2}, "the_broken_bond_in_PBE0-D3(BJ)": {"ligand": "CO", "distances_Å": {"Co–C": 1.779}, "bond_order": 0.97, "relaxed_force_constant_N_per_m": 280, "ligand's_intrinsic_charge_e": -0.23, "ligand's_Bader_charge_e": -0.29, "electronic_energy_to_part_the_unrelaxed_fragments_kJ_per_mol": 201, "their_relaxation_afterwards_kJ_per_mol": {"the rest": -40, "the ligand": -3}}, "ceilings_on_the_rate": {"method": "A rough ceiling, as no path was searched: the equilibrium constant, times the rate at which the two products would rejoin if every collision of hard spheres 5 Å across did so, and at most kT/h. A barrier to rejoining, a change of spin or the need to line up makes the real rate lower, perhaps by powers of ten. It's the forward rate alone, in the high-pressure limit, so a small molecule at a reactor's pressure can be far slower, and a surface far faster. The rates aren't checked against measurements, and an error of 10 kJ/mol changes one 8-fold at 300 °C. The methods share their entropies, whose error can be tenfold too, and isn't in the spread.", "200 °C": {"log10_of_the_rate_per_s": {"ωB97M-V": 4.2, "PBE0-D3(BJ)": 0.9, "r²SCAN-D4": -3.2, "ωB97M(2)": 0.8, "CCSD(T)": 2.5}, "spread_across_methods_in_powers_of_ten": 7.4, "in_ωB97M-V": {"set_by": "the products' parting", "ΔH_kJ_per_mol": 121, "log10_of_the_prefactor_of_exp(−ΔH/RT)_per_s": 17.5}}, "300 °C": {"log10_of_the_rate_per_s": {"ωB97M-V": 6.5, "PBE0-D3(BJ)": 3.8, "r²SCAN-D4": 0.4, "ωB97M(2)": 3.7, "CCSD(T)": 5.1}, "spread_across_methods_in_powers_of_ten": 6.1, "in_ωB97M-V": {"set_by": "the products' parting", "ΔH_kJ_per_mol": 120, "log10_of_the_prefactor_of_exp(−ΔH/RT)_per_s": 17.4}}, "400 °C": {"log10_of_the_rate_per_s": {"ωB97M-V": 8.1, "PBE0-D3(BJ)": 5.8, "r²SCAN-D4": 2.9, "ωB97M(2)": 5.7, "CCSD(T)": 6.9}, "spread_across_methods_in_powers_of_ten": 5.2, "in_ωB97M-V": {"set_by": "the products' parting", "ΔH_kJ_per_mol": 119, "log10_of_the_prefactor_of_exp(−ΔH/RT)_per_s": 17.3}}}, "species": [{"species": "CoCp(CO)(OH2)", "name": "aqua(carbonyl)(cyclopentadienyl)cobalt", "formula": "C6H7CoO2", "spin": "triplet", "⟨S²⟩_in_ωB97M-V": 2.048, "spins_tried": ["singlet", "triplet"], "electronic_energies_of_other_low_spins_over_this_one_kJ_per_mol": {"broken-symmetry singlet (a mixture of spins, with ⟨S²⟩ = 0.60 in ωB97M-V)": {"ωB97M-V": 37.1, "PBE0-D3(BJ)": 36.1, "r²SCAN-D4": 18.8, "ωB97M(2)": -29.1}}, "starts_relaxed": {"by the learned potential": 66, "by DFT, until clearly higher": 3}, "in_PBE0-D3(BJ)": {"bonds_to_the_centre": [{"ligand": "Cp", "count": 1, "binds": "by 5 of its 5 possible donor atoms", "distances_Å": {"Co–C": [2.159, 2.173, 2.197, 2.247, 2.252]}, "sum_of_those_bonds'_orders": 0.76, "ligand's_intrinsic_charge_e": -0.69}, {"ligand": "CO", "count": 1, "distances_Å": {"Co–C": 1.779}, "bond_order": 0.97, "relaxed_force_constant_N_per_m": 280, "ligand's_intrinsic_charge_e": -0.23}, {"ligand": "OH2", "count": 1, "distances_Å": {"Co–O": 2.246}, "bond_order": 0.15, "relaxed_force_constant_N_per_m": 30, "ligand's_intrinsic_charge_e": 0.06}], "angles_degrees": {"C–Co–Cp": [132], "C–Co–O": [101], "Cp–Co–O": [125]}, "centre's_charge_e": {"intrinsic": 0.86, "Bader": 0.79}, "centre's_intrinsic_spin_population": 1.93, "dipole_moment_D": 3.75, "highest_filled_level_eV": -5.29, "orbital_gap_eV": 4.25, "zero_point_energy_kJ_per_mol": 303.6, "entropy_at_298_K_J_per_mol_K": 439, "strongest_harmonic_infrared_bands_[cm⁻¹,km/mol]": [[316, 202], [795, 123], [1625, 84], [2088, 1082], [3939, 79]], "atoms_Å": "Co 0.000 0.000 0.000; C 0.110 -1.365 1.788; C -0.496 -2.069 0.721; C 0.416 -2.102 -0.358; C 1.607 -1.441 0.051; C 1.406 -0.976 1.377; H -0.338 -1.157 2.748; H -1.492 -2.484 0.719; H 0.253 -2.581 -1.312; H 2.512 -1.352 -0.530; H 2.126 -0.446 1.983; C -1.557 0.851 0.135; O -2.606 1.276 0.308; O 1.309 1.645 -0.791; H 1.044 2.515 -0.484; H 2.206 1.510 -0.478"}}, {"species": "CoCp(OH2)", "name": "aqua(cyclopentadienyl)cobalt", "formula": "C5H7CoO", "spin": "triplet", "⟨S²⟩_in_ωB97M-V": 2.02, "spins_tried": ["singlet", "triplet"], "electronic_energies_of_other_low_spins_over_this_one_kJ_per_mol": {"broken-symmetry singlet (a mixture of spins, with ⟨S²⟩ = 1.00 in ωB97M-V)": {"ωB97M-V": 57.5, "PBE0-D3(BJ)": 54.0, "r²SCAN-D4": 49.8, "ωB97M(2)": 40.3}}, "starts_relaxed": {"by the learned potential": 54, "by DFT, until clearly higher": 2}, "in_PBE0-D3(BJ)": {"bonds_to_the_centre": [{"ligand": "Cp", "count": 1, "binds": "by 5 of its 5 possible donor atoms", "distances_Å": {"Co–C": [2.086, 2.093, 2.113, 2.139, 2.149]}, "sum_of_those_bonds'_orders": 1.11, "ligand's_intrinsic_charge_e": -0.83}, {"ligand": "OH2", "count": 1, "distances_Å": {"Co–O": 2.037}, "bond_order": 0.25, "relaxed_force_constant_N_per_m": 87, "ligand's_intrinsic_charge_e": 0.11}], "angles_degrees": {"Cp–Co–O": [157]}, "centre's_charge_e": {"intrinsic": 0.72, "Bader": 0.59}, "centre's_intrinsic_spin_population": 1.85, "dipole_moment_D": 5.31, "highest_filled_level_eV": -4.64, "orbital_gap_eV": 3.38, "zero_point_energy_kJ_per_mol": 281.8, "entropy_at_298_K_J_per_mol_K": 390, "strongest_harmonic_infrared_bands_[cm⁻¹,km/mol]": [[409, 296], [794, 93], [1628, 92], [3839, 71], [3931, 137]], "atoms_Å": "Co 0.000 0.000 0.000; C 0.069 2.059 -0.575; C -0.695 1.337 -1.532; C 0.133 0.326 -2.084; C 1.416 0.418 -1.474; C 1.370 1.490 -0.536; H -0.267 2.910 -0.002; H -1.718 1.540 -1.812; H -0.153 -0.375 -2.854; H 2.280 -0.182 -1.714; H 2.192 1.834 0.073; O -1.226 -0.883 1.366; H -2.122 -0.764 1.042; H -1.185 -0.435 2.215"}}, {"species": "CO", "name": "carbon monoxide", "formula": "CO", "smiles": "[C-]#[O+]", "spin": "singlet"}], "notes_on_the_results": {"doubts": ["The methods disagree on the spin of CoCp(CO)(OH2): the broken-symmetry singlet (a mixture of spins, with ⟨S²⟩ = 0.60 in ωB97M-V) is lower in ωB97M(2). Every value is for the triplet.", "CCSD(T) is unsure for CoCp(OH2), whose T1 diagnostic is 0.041."]}, "run_times": ["search over shapes, conformers and spins, with the learned potential OrbMol-v2, 3 runs (2 to 16 atoms): 11 to 304 s each on 4 vCPUs (AMD EPYC, Intel Xeon).", "PBE0-D3(BJ) relaxations and vibrations, in the DFT code, 2 runs (14 to 16 atoms): 833 to 1,390 s each on 8 vCPUs (AMD EPYC).", "single points in four functionals, with PBE0's charges and bond orders, in the DFT code, 4 runs (14 to 16 atoms): 404 to 620 s each on 8 vCPUs (AMD EPYC).", "PBE0-D3(BJ) relaxations and vibrations, in the DFT code (2 atoms): 6 s on 4 vCPUs (AMD EPYC).", "single points in four functionals, with PBE0's charges and bond orders, in the DFT code (2 atoms): 9 s on 4 vCPUs (AMD EPYC).", "CCSD(T) in a triple-zeta basis, and MP2 in a quadruple-zeta one, in the DFT code, in which at least one calculation stopped for want of memory, 2 runs (14 to 16 atoms): 540 to 2,411 s each on 16 vCPUs (AMD EPYC, Intel Xeon).", "CCSD(T) in a triple-zeta basis, and MP2 in a quadruple-zeta one, in the DFT code, 2 runs (14 to 16 atoms): 1,820 to 3,741 s each on 32 vCPUs (AMD EPYC).", "CCSD(T) in a triple-zeta basis, and MP2 in a quadruple-zeta one, in the DFT code (2 atoms): 3 s on 4 vCPUs (AMD EPYC).", "PBE0-D3(BJ) single points of the two unrelaxed fragments, in the DFT code (14 atoms): 33 s on 4 vCPUs (AMD EPYC)."]}